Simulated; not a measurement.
{"fragment": "I", "formula": "I", "covered_by": "I*, 7 in the cell, or 5.6 a nm²", "face": "tetragonal MoSi₂(112)", "about": "Part of a network of reactions for the thermal atomic layer deposition of MoSi2 on itself. The slab was cut from the crystal at rev-vdW-DF2's lattice (a = 3.215, c = 7.867 Å), and is 8.3 Å thick, with its lowest 57% of atoms held and Si outermost. In rev-vdW-DF2 it had the lowest surface energy of 19 endings of 9 low-index faces that aren't polar, each in its smallest cell, at chemical potentials midway between those of the film's equilibria with its two neighbouring solids. In rev-vdW-DF2's tests of this slab with Cl, CO and an adatom, a finer k-mesh than the energies' moved an energy of adsorption by up to 0.02 eV (1.8%), a wider cell (where the site was the same) by 0.03 eV (2.3%), and more held layers by 0.09 eV (7.4%), where the percentages are of those energies' mean size. Its outer atoms shift off their symmetric places, in patterns that lie within 0.02 eV a cell of one another. The film is taken to be this form of the crystal, though it may grow in another, or be amorphous.", "method": "Plane-wave PAW DFT in our DFT code. rev-vdW-DF2 made the structures and vibrations, from starts that learned potentials proposed, and r²SCAN+rVV10, optB88-vdW and RPBE are single points on those structures. optB88-vdW is close kin to rev-vdW-DF2, so their agreement shows little. RPBE has no dispersion, so it binds large fragments too weakly, to the slab and to each other. A star marks what is adsorbed. Energies are electronic, with no zero-point energy unless they say so. PET-MAD ran with D3 dispersion. The slab is Mo24Si60, with its lowest 48 atoms held, in a cell of 1.24 nm² by 25 Å, with a dipole correction. Its k-mesh is 2×2 shifted for structures and 3×3 for energies, which are extrapolated from a Gaussian smearing of 0.2 eV. Each energy had a search for lower electronic states. rev-vdW-DF2's also tested for a magnet, and the other methods have spin only where it found one. In a bond or a structure the slab's atoms are marked (s) and the layer's (l), and z is from the slab's highest atom under the layer alone. Atoms count as bonded within 1.22 times the sum of their covalent radii plus 0.1 Å, and hollows of different stacking aren't told apart. Wavenumbers are with the slab held still, so by the reduced mass the stretch of a bond to one of its atoms is too low, by up to about half where that atom is much the lighter. The layer is held still too, so the stretch of a heavy atom's bond to one of its light atoms can be several times too low. The layer's copies are spectators, and whatever the equation names is added to them. Every structure has that same count, which stay whole on the slab but are arranged anew, and its energy is taken against the layer alone, as its own search arranged it, which needn't be the lowest way. What is added can squeeze the spectators into the rest of a small cell, which can cost more than on a wide face at this coverage. Only a metal atom that is added, bare or in a complex, may bond to spectators, and not if one of its ligands is their like. Any other bond to one counts as another species, and so as another step. Whether such a layer would form, or last at a process's temperature, isn't tested here.", "the_layer_alone_in_rev-vdW-DF2": {"copies_by_their_bonds": {"I to 1 Si": 6, "I to 1 Mo and 2 Si": 1}, "it_rebuilds_the_face": "It moves atoms of the slab by up to about 1.0 Å."}, "known_errors": ["Against 9 binding energies of H, O and small molecules on Ru, Rh and Ir, derived from measurements, the mean absolute error was 0.33 eV (29% of the mean size) in rev-vdW-DF2, 0.49 (43%) in r²SCAN+rVV10, 0.33 (29%) in optB88-vdW and 0.29 (25%) in RPBE. In rev-vdW-DF2, all of them were too strong. RPBE's error is mostly that of NH₃ and two alkanes, which it binds too weakly or not at all. In rev-vdW-DF2, 7 differences between them of over 0.2 eV (0.61 on average) were 25% off, and 100% had the right sign. So rev-vdW-DF2 missed our pass mark (0.2 eV and 25%, with differences under 50% off and 85% right in sign). Trends between faces are barely tested. No measured case had a halogen, a precursor or a large ligand, or was on Mo or a compound.", "That check is of clean faces. Among spectators only two values were checked, water's binding among O on Ru and CO's barrier to burning among O on Rh (with 0.44 of a layer, against the measured 0.5), and the mean absolute error was 0.18 eV (20% of the mean size) in rev-vdW-DF2, 0.33 (37%) in r²SCAN+rVV10, 0.18 (21%) in optB88-vdW and 0.27 (30%) in RPBE. These are too few for a pass.", "A lower arrangement may exist. A fragment that is no step's reactant has seldom had such a start.", "Of 161 random states and tops on covered faces, a search twice as long from another seed found one lower by over 0.1 eV for 29 (18%), by 1.12 eV at most, and only a higher one for 25. It found one for 1 of the 2 that had none.", "In 14 random cases with no spin in the narrower cells, VASP's r²SCAN+rVV10 gave the saddles' heights over their two ends within 0.008 eV of this program's on average (1.0% of their mean size), and 0.04 eV at worst."], "search": "The learned potential PET-MAD relaxed 118 starts, and then 64 changes to the lowest. Some were set aside, as one of the slab's atoms left its site (27 starts); it bonded to a spectator (6 starts). Another learned potential relaxed the lowest again. DFT relaxed 6 of the proposed structures.", "reaction": "I(g) → I*", "its_energy_eV": {"covered": {"rev-vdW-DF2": -1.71, "r²SCAN+rVV10": -1.76, "optB88-vdW": -1.68, "RPBE": -0.69, "range": "1.07 eV, 73% of their mean size (0.08 eV without RPBE)", "signs": "agree"}, "clean": {"rev-vdW-DF2": -2.72, "r²SCAN+rVV10": -2.79, "optB88-vdW": -2.73, "RPBE": -2.32}}, "in_rev-vdW-DF2": {"bonded": "I to 1 Mo and 1 Si", "bonded_on_the_clean_face": "I to 1 Si", "bonds_to_the_slab_Å": {"I1–Si(s)": [2.51], "I1–Mo(s)": [2.88]}, "bader_charge_e": -0.29, "work_function_eV": {"the_layer_alone": 5.22, "with_it": 5.12}, "wavenumbers_cm-1": "79 106 144", "to_the_nearest_spectators_Å": ["I1–I(l) 3.55", "I1–I(l) 3.65", "I1–I(l) 3.74"], "structure_Å": "I1 0.00 0.00 1.10; Mo(s) 0.61 -1.21 -1.44; Si(s) -0.32 1.50 -0.89; I(l) -1.26 -3.11 2.27; I(l) 3.38 1.37 1.25; I(l) 2.58 -2.41 2.34"}, "notes_on_the_results": {"doubts": ["I*, with the layer, moves an atom of the slab by about 0.89 Å, so it doesn't simply lie on the face as that was cut."]}, "run_times": ["a search for a fragment's layers with the learned potential PET-MAD (102 atoms): 2,400 s on 16 vCPUs (AMD EPYC).", "anneals by molecular dynamics, and relaxations with a learned potential, and not DFT, 2 runs (91 to 92 atoms): 99 s each on one shared H100.", "relaxations with a learned potential, and not DFT, 3 runs (91 to 92 atoms): 1 to 2 s each on one shared H100.", "rev-vdW-DF2 relaxation of a slab in our DFT code, 15 runs (91 to 92 atoms): 42 to 152 s each on 16 vCPUs (AMD EPYC, Intel Xeon).", "rev-vdW-DF2 single point on a slab in our DFT code, with a search for lower electronic states, 4 runs (91 to 92 atoms): 75 to 472 s each on 16 vCPUs (AMD EPYC, Intel Xeon).", "a search for a fragment's poses with the learned potential PET-MAD (85 atoms): 69 s on 16 vCPUs (AMD EPYC).", "a search for a fragment's poses among spectators with the learned potential PET-MAD (92 atoms): 871 s on 16 vCPUs (Intel Xeon).", "r²SCAN+rVV10 single point on a slab in our DFT code, with a search for lower electronic states, 2 runs (91 to 92 atoms): 192 to 198 s each on 16 vCPUs (AMD EPYC).", "optB88-vdW single point on a slab in our DFT code, with a search for lower electronic states, 2 runs (91 to 92 atoms): 59 to 60 s each on 16 vCPUs (AMD EPYC).", "RPBE single point on a slab in our DFT code, with a search for lower electronic states, 2 runs (91 to 92 atoms): 53 to 61 s each on 16 vCPUs (AMD EPYC).", "rev-vdW-DF2 force constants of an adsorbate by finite differences in our DFT code (92 atoms): 114 s on 16 vCPUs (AMD EPYC)."]}